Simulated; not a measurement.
{"formula": "Sc2MgRu", "space_group": "P4/mmm", "property": "optical response and colour of a metal", "method": {"name": "r²SCAN", "program": "dft", "known_error": "In our tests on 21 metals, its reflectance near 633 nm missed the measured one by 4 percentage points in the median, but by 19 to 28 in copper, TiN and AuAl₂, and in an earlier test by 38 in VN."}, "notes": ["The spectrum is that of independent particles, without local fields or spin–orbit coupling. The free electrons' damping isn't calculated, but taken as 0.1 eV. The transitions between bands are smeared by 0.1 eV, and their lifetimes, which would smooth peaks and dips, are left out.", "A reflectance is a flat surface's at normal incidence, and the colour is that of its mirror reflection in daylight. They and ε are means over polarisations. The film is free-standing and has that mean ε, and the sunlight is AM1.5G. The sphere is far smaller than the wavelength, and a value for a range is a mean over photon energy. The dip is the lowest clear local minimum from 390 to 750 nm, and its place is only rough.", "The lowest plasmon is taken as the first energy at which ε₁ rises through zero with an ε₂ under 2, or under 5 if that zero is sharp. The strongest peak of energy loss can lie far higher. Over 8 eV ε₁ often grazes zero, so the plasmon can be many eV wide, and another zero could have counted. Its energy hasn't been tested against measurement."], "structure": {"cell": {"a": 3.245, "c": 7.689}, "sites": [["Sc", "2g", 0, 0, 0.3028], ["Mg", "1c", 0.5, 0.5, 0], ["Ru", "1d", 0.5, 0.5, 0.5]], "relaxed_in": "r²SCAN", "starting_structure": "a calculated one from the Open Quantum Materials Database"}, "values": {"unscreened_plasma_energy_of_free_electrons_eV": 3.5, "least_unscreened_plasma_energy_over_polarisations_eV": 2.9, "polarisation_of_plasmon_and_onset": "along c", "lowest_plasmon_eV": 12.21, "interband_onset_eV": null, "reflectance_percent": {"450 nm": 44, "550 nm": 53, "633 nm": 55, "650 nm": 55}, "permittivity_at_633_nm": {"ε1": -1.5, "ε2": 19}, "dip_in_reflectance": {"wavelength_nm": 390, "reflectance_percent": 42}, "interband_ε2": {"0.5 eV": 73, "0.75 eV": 46, "1 eV": 23, "1.25 eV": 25, "1.5 eV": 22, "2 eV": 18, "3 eV": 12, "5 eV": 7.8}, "plasmonic_quality_−ε1/ε2_at_633_nm": 0.08, "colour_CIELAB": {"L*": 77, "a*": -2, "b*": 8, "C*": 8}, "sunlight_absorbed_by_an_opaque_piece_percent": 44, "daylight_through_a_10_nm_film_percent": 27, "width_of_hyperbolic_range_eV": 0.0, "absorption_of_a_small_sphere_in_water_um2_per_um3": {"400 to 700 nm": 18, "700 to 1350 nm": 5.7}, "mean_interband_ε2_from_800_to_2500_nm": 38}, "ground_state": {"method": "r²SCAN", "program": "dft", "energy_above_hull_meV_per_atom": 0, "magnetic_order": "none"}, "notes_on_the_results": {"notes": ["The free electrons' plasma energy is 3.50 eV (2.9 across c and 4.5 along c). The plasmon is given for light polarised along c, where the crystal conducts best. That polarisation's ε₁ first rises through zero at 0.44 eV, but with an ε₂ of 80 that is too damped to count as a plasmon. The lowest zero that is sharp, or has little loss, is the plasmon at 12.21 eV.", "Up to 8 eV, the mean ε₂ of the transitions between bands has local peaks of 94 at 0.6 eV and 16 at 4.2 eV. For light polarised along c, the ε₂ of the transitions between bands is already over 1 at 0.3 eV, the lowest energy that is looked at, so no onset is given. A clear window, in which it stays under 1 just above the plasmon, is looked for only where the plasmon lies under 5 eV.", "At 633 nm, depending on the polarisation, it reflects 56% across c and 53% along c, a contrast of 2 points by the unrounded values.", "The absorption of a small sphere of it in water has no strong, clear peak between 0.5 and 5 eV, but rises to 68 μm² per μm³ by 5 eV. The sphere's plasmon needs ε₁ near −3.5 and a small ε₂.", "From 0.91 eV to 1.89 eV, ε₁ is negative for one polarisation and positive for another, and that is the widest of several such stretches. But to count as hyperbolic it has to be larger in size than ε₂ in both, and no such range is 0.05 eV wide. Within that stretch it comes nearest at 1.04 eV, where ε is 10 + 26i across c and −25 + 22i along c."]}, "run_times": {"this_property": ["r²SCAN single point with independent-particle optics (4 atoms, 726 k-points, 39 empty bands): 5.3 min on 4 vCPUs (AMD EPYC)."]}}